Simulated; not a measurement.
{"formula": "CuPtS4", "space_group": "C2/c", "property": "orbital make-up of the electronic states", "method": {"name": "r²SCAN+rVV10, with Löwdin's projections of the states", "program": "our DFT code", "known_error": "In our tests on 61 crystals, our DFT code and VASP agreed within 0.05 eV on a centre and 1 point on a share nine times in ten, but another choice of orbitals often changes a share by 10 to 60% of itself, and typically moves a centre by 0.1 eV, or by 0.3 for an early metal's d and 0.7 for a metal's p."}, "notes": ["Our DFT code projects the states on free atoms' orbitals, made orthogonal by Löwdin's method, and our own script averages over energy, so counts and shares are approximate.", "A shell's centre is the mean energy of the middle 80% of its filled states, over all its element's atoms, and its marks are the means around their 10% and 90% points. Its count includes its share of the bonds, so a formally empty shell has one too.", "Energies are from the Fermi level, and states are counted down to −12 eV, or −17 for S 3p. A shell may have gaps between its marks, so its centre is a mean and needn't be a level. Weight in a distant band can pull a mark far out, and the centre too.", "Densities of states are of both spins, and are converged to about 5%, except beside narrow peaks and in dips. Those at the Fermi level are averaged over about 0.1 eV, so beside a steep edge they take in its tail.", "The rest of the states lies in shells that aren't named, such as most elements' outer s, or in no orbital, as between the atoms. Most metals' empty p shells aren't projected on, so their neighbours' counts and shares take in part of that weight.", "These states are calculated without spin–orbit coupling, which would split Pt 5d."], "caution": "The crystal's structure or ground state is in some doubt; see the notes after the results.", "structure": {"cell": {"a": 12.09, "b": 8.763, "c": 5.447, "beta": 115.51}, "sites": [["Cu", "4e", 0, 0.2206, 0.25], ["Pt", "4c", 0.25, 0.25, 0], ["S", "8f", 0.0695, 0.1413, 0.9482], ["S", "8f", 0.1863, 0.309, 0.5474]], "relaxed_in": "r²SCAN+rVV10", "starting_structure": "a calculated one from the Alexandria database"}, "values": {"filled_shells": {"Cu 3d": {"electrons_per_atom": 9.6, "centre_eV": -3.19, "lower_mark_eV": -4.9, "upper_mark_eV": -2.0}, "Pt 5d": {"electrons_per_atom": 8.6, "centre_eV": -3.43, "lower_mark_eV": -6.6, "upper_mark_eV": -1.7}, "S 3p": {"electrons_per_atom": 4.3, "centre_eV": -4.62, "lower_mark_eV": -8.3, "upper_mark_eV": -1.3}}, "states_at_the_fermi_level_per_eV_per_atom": 0.2, "mean_states_per_eV_per_atom_in_ranges_from_the_fermi_level": {"−1.5 to 0 eV": 0.35, "−0.3 to 0 eV": 0.39, "0 to 0.3 eV": 0.44, "0 to 1.5 eV": 0.16}, "shares_at_the_fermi_level_percent": {"S 3p": 65, "Cu 3d": 20, "Pt 5d": 10, "the rest": 5}, "states_at_the_fermi_level_per_eV_per_atom_of_its_element": {"Cu 3d": 0.24, "Pt 5d": 0.12, "S 3p": 0.19}}, "ground_state": {"method": "r²SCAN+rVV10", "program": "our DFT code", "energy_above_hull_meV_per_atom": 146, "magnetic_order": "antiferromagnetic"}, "notes_on_the_results": {"notes": ["Within 1.5 eV of the Fermi level the density of states, per eV and atom and averaged over about 0.1 eV, is highest (0.57) at the lower end of that range. Unaveraged, it is under 0.002, as in a gap or a very light band, from about +0.56 to +1.11 eV.", "The remaining notes are on the crystal's structure and ground state.", "Only some starts reach its moments, and DFT often gives such a metal moments that the real one lacks, so this one's may not be real.", "The ground state's bands, in r²SCAN+rVV10, touch or overlap only slightly, and that functional can close a real gap."]}, "run_times": {"this_property": ["Our DFT code, r²SCAN+rVV10 single point with density of states (12 atoms, 175 k-points, 1,400-point k-mesh for the density of states, spin-polarised): 3.1 min on 16 vCPUs (AMD EPYC)."]}}